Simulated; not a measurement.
{"formula": "CsYZnSe3", "space_group": "Cmcm", "property": "an insulator's band gap by Slater's half-occupation idea, a semilocal stand-in for GW", "method": {"name": "the DFT-1/2 method, starting from the crystal as relaxed in r²SCAN+rVV10", "program": "VASP 6.6.1; Quantum ESPRESSO 7.5 for the free atoms' tabulated potentials", "run_in": "PBEsol-1/2", "in_general": "Ferreira, Marques and Teles's method (2008) adds to PBEsol the change in an atom's potential on losing half an electron, cut off to give the widest gap. It is self-consistent, without spin–orbit coupling. Against Tran and Blaha's measured gaps (2017), ours average 0.3 eV too wide for 32 semiconductors (at worst 1.0), and too narrow for five wide-gap oxides (0.5), seven wide-gap halides (1.0), and copper(I) oxide and halides (0.9). Quantum ESPRESSO's atomic code gives that change in the potential, and VASP the levels. Our own scripts trim the change, add it to the PAW data, choose the shells and radii, and find the band edges.", "caveats": ["Its base functional and its rule for d shells were kept here partly because the alternatives overshot measured gaps further, and this crystal may have been among those compared."]}, "structure": {"cell": {"a": 4.129, "b": 15.784, "c": 10.908}, "sites": [["Cs", "4c", 0, 0.2589, 0.25], ["Y", "4a", 0, 0, 0], ["Zn", "4c", 0, 0.5409, 0.25], ["Se", "4c", 0, 0.946, 0.25], ["Se", "8f", 0, 0.3807, 0.5587]], "relaxed_in": "r²SCAN+rVV10", "starting_structure": "a measured one from the Crystallography Open Database"}, "values": {"band_gap_in_PBEsol-1/2_in_eV": 3.51, "excess_of_the_least_direct_gap_over_the_band_gap_in_PBEsol-1/2_in_eV": 0}, "notes_on_the_results": {"notes": ["Band gap in PBEsol-1/2, by VASP, on the structure that r²SCAN+rVV10 gave: 3.51 eV, direct, at Γ.", "In plain PBEsol, the valence top's projection on the atoms' orbitals is 93% Se p. Half an electron was taken from Se 4p.", "The radius was scanned on a coarser k-mesh, where plain PBEsol gives a gap of 2.06 eV. With Se 4p's potential cut off at 1.66, 1.94 and 2.27 Å, the gap is 3.27, 3.51 and 3.38 eV, so 1.99 Å was taken, at the peak of a curve through those.", "With the correction, the projection is 89% Se p at the valence top, and 33% Zn s, 24% Y d, 14% Se p and 12% Se s at the conduction bottom. Only 48% of the bottom projects on the atoms' orbitals, so much of it lies outside their spheres, which those shares don't show.", "Band gap in r²SCAN+rVV10 itself, by our DFT code in the ground state: 2.55 eV, indirect, from Γ to the zone-boundary point k = (0, 1, 0). Here k is in the reciprocal axes of the conventional cell."]}, "run_times": {"this_calculation": ["VASP, PBEsol-1/2 ground state and band-edge search, with the coarser runs that choose the correction (12 atoms, 48 k-points): 4.2 min on 16 vCPUs (AMD EPYC)."]}}